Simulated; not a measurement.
{"formula": "K2MnGeF6", "space_group": "R-3", "property": "relaxed structure and formation energy", "method": {"name": "r²SCAN+U (U = 1.7 eV on Mn)", "program": "dft", "known_error": "On oxides and halides with a U in our tests, it missed measured formation enthalpies by 0.03 eV per atom and volumes by 1% on average. Its competing phases and elements may have used any of our builds. Put on one zero, their energies agreed within 0.13 meV per atom in nine of ten, but about one magnetic run in fifty ended in another state."}, "notes": ["A learned potential took the relaxation's first steps, and DFT finished it. No distortion of lower symmetry was looked for, except any that an order of spins or orbitals brings, so the crystal may be unstable against one.", "The hull is built from a list of measured and predicted phases of these elements, in the same method. Most of those were relaxed by a learned potential and then loosely by DFT, which in a few left the potential's cell as it was.", "The energies of the metals with a U, and of O₂, F₂ and Cl₂, each have a shift that is fitted to measured formation enthalpies.", "In our tests on fluorides of Cr and Co, the method favoured the metal's higher valence by about 0.2 eV per metal atom, which bears on the energy above the hull.", "The formation energy is relative to bcc K, Mn's fitted energy, diamond Ge and F₂'s fitted energy.", "Our list of phases has no other structure of this formula, so none was compared.", "Its gap is called direct or indirect in the zone of the magnetic cell, which is twice as large as the crystal's primitive cell and folds its bands.", "In our tests on five chlorides and bromides, the gap in r²SCAN with a U was up to 1.5 eV too narrow. We have tested no fluoride, whose gap may be several eV too narrow.", "r²SCAN+U can choose the wrong magnetic order, or give one to a crystal that really has none."], "values": {"formation_energy_eV_per_atom": -2.724, "energy_above_hull_meV_per_atom": 152, "band_gap_eV": 3.73, "gap_is_direct": false, "least_direct_gap_eV": 3.94, "density_g_per_cm3": 3.41, "volume_Å3_per_atom": 15.55, "magnetic_order": "antiferromagnetic", "kind_of_order_is_decided_in_this_method": true, "net_moment_μB_per_formula_unit": 0.0, "dimensions_of_bonding": 3, "is_polar": false, "nearest_neighbours_Å": {"Mn–F": 2.11, "Ge–F": 2.22, "K–F": 2.69}, "neighbours": {"K": "12 F at 2.69 to 3.39 Å [distorted KF₁₂ cuboctahedron]", "Mn": "6 F at 2.11 Å [MnF₆ octahedron]", "Ge": "6 F at 2.22 Å [GeF₆ octahedron]", "F": "1 Mn at 2.11 Å, 1 Ge at 2.22 Å (Mn–F–Ge 161°) and 4 K at 2.69 to 3.39 Å"}, "shortest_distances_of_other_pairs_Å": {"K–Mn": 3.62, "K–Ge": 3.66}, "lowest_mixture_of_other_formulas": [{"formula": "KMnF3", "space_group": "I4/mcm", "share_of_atoms": 0.5, "formation_energy_eV_per_atom": -3.037, "structure_is_from": "the Materials Project"}, {"formula": "K2GeF6", "space_group": "P-3m1", "share_of_atoms": 0.45, "formation_energy_eV_per_atom": -3.015, "structure_is_from": "the Materials Project"}, {"formula": "Ge", "share_of_atoms": 0.05}], "energy_above_that_mixture_meV_per_atom": 152}, "structure": {"cell": {"a": 6.083, "c": 14.558}, "sites": [["K", "6c", 0, 0, 0.2487], ["Mn", "3a", 0, 0, 0], ["Ge", "3b", 0, 0, 0.5], ["F", "18f", 0.0105, 0.4478, 0.7488]], "relaxed_in": "r²SCAN+U (U = 1.7 eV on Mn)", "before_relaxation": {"source": "a calculated one from the Alexandria database", "space_group": "R-3", "cell": {"a": 6.158, "c": 14.843}, "sites": [["K", "6c", 0, 0, 0.2488], ["Mn", "3a", 0, 0, 0], ["Ge", "3b", 0, 0, 0.5], ["F", "18f", 0.0093, 0.4481, 0.7486]]}}, "notes_on_the_results": {"notes": ["Through its 6 F, Mn shares corners with 6 Ge. Through its 6 F, Ge shares corners with 6 Mn. That count leaves out K.", "The relaxed crystal is itself among the listed phases, one from Alexandria.", "Occupations of the d shells' natural orbitals, out of 1 for each spin, with U = 1.7 eV on Mn: Mn, majority 1.00 × 3, 0.99 × 2 and minority 0.08 × 2, 0.03 × 3."]}, "run_times": {"relaxation_and_ground_state": ["The learned potential PET-OMat, first guess at the structure, which DFT may not use (10 atoms): 9 s on 4 vCPUs (AMD EPYC).", "r²SCAN+U single point, 4 runs (spin-polarised): from 8 s (10 atoms, 4×4×4 k-mesh, light settings) to 10 s (10 atoms, 50 k-points, light settings) on 4 vCPUs (Intel Xeon), summing to 37 s.", "r²SCAN+U single point, 5 runs (spin-polarised): from 6 s to 13 s (both of those: 20 atoms, 32 k-points, light settings) on 16 vCPUs, summing to 45 s.", "r²SCAN+U relaxation (10 atoms, 4×4×4 k-mesh, spin-polarised, 6 steps): 6 s on 16 vCPUs (AMD EPYC).", "r²SCAN+U single point with band energies, 2 runs (20 atoms, 200 k-points, spin-polarised): 17 s (bands at 47 k-points) and 19 s (bands at 50 k-points) on 16 vCPUs.", "Together these used 26 vCPU-minutes."]}}